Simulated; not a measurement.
{"formula": "Rb3CeF6", "space_group": "Fm-3m", "property": "electric field gradients and quadrupole couplings", "method": {"name": "r²SCAN+U (U = 1 eV on Ce)", "program": "dft", "known_error": "In our tests on 74 crystals, none a known magnet or with a U, 83 quadrupole couplings lay typically 10% from the measured ones, but small ones can be far off, and in four salts with nearly degenerate d orbitals Fe's Mössbauer splittings were mostly 1.6 to 3 times too large."}, "notes": ["The gradients are for atoms at rest. Vzz is the tensor's principal value of largest size. A site's number counts its element's sites in the structure's order.", "Spin–orbit coupling is left out, which can move the gradients at and beside Ce. In our tests it moved some heavy elements' by next to nothing, and Bi's in Bi₂Se₃ by over half.", "The gradients are those of the magnetic state, whose order, uneven filling of the orbitals or slight distortion can give a site a gradient or an asymmetry that the structure's symmetry forbids. Where it makes a site's atoms differ, the largest is given.", "The remaining notes are on the crystal's structure and ground state.", "A real form can lie above another if it is made at high pressure or temperature. DFT can also misrank two forms, as r²SCAN puts rutile above anatase, and hcp Co above bcc.", "In our tests on UO₂, CeO₂ and CeF₃, the gap in r²SCAN+U was about 1 to 3 eV too narrow (against the measured gaps in Chen and Kaltsoyannis, J. Phys. Chem. C 126, 11426, 2022; Lukens et al., Chemical Science, 2023; and Itoh et al., Journal of Luminescence, 2009).", "r²SCAN+U can choose the wrong magnetic order, or give one to a crystal that really has none."], "caution": "The crystal's structure or ground state is in some doubt; see the notes after the results.", "values": {"sites": {"Rb1": {"Vzz_1e21_V_per_m2": 0.0}, "Rb2": {"Vzz_1e21_V_per_m2": 0.0}, "Ce": {"Vzz_1e21_V_per_m2": 0.0}, "F": {"Vzz_1e21_V_per_m2": -1.65, "asymmetry": 0.0, "Vzz_axis": "along ⟨100⟩ (towards a neighbouring Ce)"}}}, "structure": {"cell": {"a": 9.819}, "sites": [["Rb", "4a", 0, 0, 0], ["Rb", "8c", 0.25, 0.25, 0.25], ["Ce", "4b", 0.5, 0.5, 0.5], ["F", "24e", 0.2679, 0, 0]], "relaxed_in": "r²SCAN+U (U = 1 eV on Ce)", "starting_structure": "a calculated one from the Materials Project"}, "ground_state": {"method": "r²SCAN+U", "program": "dft", "energy_above_hull_meV_per_atom": 106, "magnetic_order": "ferromagnetic", "kind_of_order_is_decided_in_this_method": false}, "notes_on_the_results": {"notes": ["Among the atoms of F, Vzz lies along 3 different directions.", "By Löwdin's projections, F's p orbital along the axis of Vzz holds 1.88 electrons, and the two across it 1.91 each on average. These counts move charge from anions to cations, so they compare only between sites with like neighbours, and to about 0.03 electron. In our tests an imbalance of under 0.2 electron followed the gradient poorly.", "The remaining notes are on the crystal's structure and ground state.", "Another structure of this formula, one from Alexandria in space group P2_1/c, lies 80 meV per atom below the crystal.", "The magnetic order is undecided, since the lowest states are too close to rank with confidence.", "The electrons with a U may settle in several states, and this is the lowest that a search found in this cell."]}, "run_times": {"this_property": ["r²SCAN+U single point with electric field gradients (10 atoms, 6×6×6 k-mesh, spin-polarised): 22 s on 4 vCPUs (AMD EPYC).", "r²SCAN+U single point (10 atoms, 6×6×6 k-mesh, spin-polarised): 26 s on 4 vCPUs (AMD EPYC).", "Together these used 3.2 vCPU-minutes."]}}